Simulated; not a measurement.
{"formula": "Ca3MnNb3N8", "space_group": "R-3m", "property": "electric field gradients and quadrupole couplings", "method": {"name": "r²SCAN", "program": "dft", "known_error": "In our tests on 74 crystals, none a known magnet or with a U, 83 quadrupole couplings lay typically 10% from the measured ones, but small ones can be far off, and in four salts with nearly degenerate d orbitals Fe's Mössbauer splittings were mostly 1.6 to 3 times too large."}, "notes": ["The gradients are for atoms at rest. Vzz is the tensor's principal value of largest size. A coupling is the size of eQVzz/h, for the isotope's tabulated quadrupole moment Q (Stone, IAEA, INDC(NDS)-0833, 2021). A site's number counts its element's sites in the structure's order.", "The gradients are those of the magnetic state, whose order, uneven filling of the orbitals or slight distortion can give a site a gradient or an asymmetry that the structure's symmetry forbids. Where it makes a site's atoms differ, the largest is given. An NQR line leaves out the hyperfine field of that order, which would split it.", "The remaining notes are on the crystal's structure and ground state.", "r²SCAN can give a metal moments that are too large, or that the real one lacks, and can choose the wrong order."], "caution": "Some of these results are doubtful; see the notes after them.", "values": {"sites": {"Ca": {"Vzz_1e21_V_per_m2": -3.66, "asymmetry": 0.01, "isotope": "43Ca", "quadrupole_coupling_size_MHz": 3.61, "highest_NQR_line_MHz": 0.774}, "Mn": {"Vzz_1e21_V_per_m2": -1.98, "asymmetry": 0.0, "isotope": "55Mn", "quadrupole_coupling_size_MHz": 15.8, "highest_NQR_line_MHz": 4.73}, "Nb": {"Vzz_1e21_V_per_m2": -3.87, "asymmetry": 0.45, "Vzz_axis": "at right angles to c", "isotope": "93Nb", "quadrupole_coupling_size_MHz": 29.9, "highest_NQR_line_MHz": 4.9}, "N1": {"Vzz_1e21_V_per_m2": 0.07, "asymmetry": 0.0, "isotope": "14N", "quadrupole_coupling_size_MHz": 0.035, "highest_NQR_line_MHz": 0.026}, "N2": {"Vzz_1e21_V_per_m2": 3.22, "asymmetry": 0.09, "isotope": "14N", "quadrupole_coupling_size_MHz": 1.59, "highest_NQR_line_MHz": 1.23}}}, "structure": {"cell": {"a": 6.207, "c": 16.686}, "sites": [["Ca", "9d", 0.5, 0, 0.5], ["Mn", "3a", 0, 0, 0], ["Nb", "9e", 0.5, 0, 0], ["N", "6c", 0, 0, 0.2616], ["N", "18h", 0.1633, 0.8367, 0.0656]], "relaxed_in": "r²SCAN", "starting_structure": "a calculated one from the Alexandria database"}, "ground_state": {"method": "r²SCAN", "program": "dft", "energy_above_hull_meV_per_atom": 62, "magnetic_order": "antiferromagnetic"}, "notes_on_the_results": {"notes": ["By Löwdin's projections, Nb's d orbitals hold 3.46 electrons, and dxy + dx²−y² − (dxz + dyz)/2 − dz² is +0.02, with z along the axis of Vzz. These counts move charge from anions to cations, so they compare only between sites with like neighbours, and to about 0.03 electron. A positive imbalance makes Vzz more positive, but uneven p orbitals, which aren't counted, often outweigh it.", "At Ca, Mn, N1 and N2, a coarser mesh of k-points may change the gradient by up to a quarter, or by 0.04 × 10²¹ V/m² where it is small.", "The remaining notes are on the crystal's structure and ground state.", "The ground state's Fermi level lies about 0.8 eV above a gap of about 0.3 eV, with 2 electrons between them for every 30 atoms.", "Without a U, r²SCAN may turn an insulating nitride with moments into a metal: in our tests HSE06 opened a gap of over 0.3 eV in 12 of 40 such metals."]}, "run_times": {"this_property": ["r²SCAN single point with electric field gradients, 2 runs (30 atoms, spin-polarised): 25 s (196 k-points) and 56 s (338 k-points) on 16 vCPUs (Intel Xeon).", "r²SCAN single point (30 atoms, 256 k-points, spin-polarised): 39 s on 16 vCPUs (Intel Xeon).", "Together these used 32 vCPU-minutes."]}}